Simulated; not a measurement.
{"step": "Ti(N(CH3)2)2(Cp)* → Ti(N(CH3)2)2* + (Cp)*", "abbreviations": {"Cp": "cyclopentadienyl, C5H5"}, "face": "TiSi(210)", "about": "Part of a network of reactions for the thermal atomic layer deposition of TiSi on itself. The slab was cut from the crystal at rev-vdW-DF2's lattice (a = 6.520, b = 3.632, c = 4.994 Å), and is 8.2 Å thick, with its lowest 56% of atoms held and Si outermost. In rev-vdW-DF2 it had the lowest surface energy of 38 endings of 9 low-index faces that aren't polar, each in its smallest cell, at chemical potentials midway between those of the film's equilibria with its two neighbouring solids. In rev-vdW-DF2's tests of this slab with Cl, CO and an adatom, a finer k-mesh than the energies' moved an energy of adsorption by up to 0.005 eV (0.3%), a wider cell (where the site was the same) by 0.006 eV (0.4%), and more held layers by 0.03 eV (1.6%), where the percentages are of those energies' mean size.", "method": "Plane-wave PAW DFT in our DFT code. rev-vdW-DF2 made the structures and vibrations, from starts that learned potentials proposed, and r²SCAN+rVV10, optB88-vdW and RPBE are single points on those structures. optB88-vdW is close kin to rev-vdW-DF2, so their agreement shows little, and RPBE has no dispersion, so it binds large fragments too weakly. A star marks what is adsorbed. Each fragment is alone in its cell on a clean face, where a film that grows is crowded and rough. Energies are electronic, with no zero-point energy unless they say so. The slab is Ti64Si64, with its lowest 72 atoms held, in a cell of 1.95 nm² by 27.5 Å, with a dipole correction. Its k-mesh is 2×2 shifted for structures and 2×2 shifted for energies, which are extrapolated from a Gaussian smearing of 0.2 eV. Each energy had a search for lower electronic states. rev-vdW-DF2's also tested for a magnet, and the other methods have spin only where it found one. Wavenumbers are with the slab held still, so by the reduced mass the stretch of a bond to one of its atoms is too low, by up to about half where that atom is much the lighter. Reactants and products are each at their lowest found, and apart, from runs that aren't among those timed here. Atoms count as bonded within 1.22 times the sum of their covalent radii plus 0.1 Å, and hollows of different stacking aren't told apart.", "search": "The learned potential PET-MAD began 32 scans, and refined the lowest. Another learned potential climbed from 32 copies of the lowest tops. DFT tried 2 of the lowest paths, and a lower one may exist. Moves between sites and conformers are taken to be faster than the step. One calculator jumped between all these structures, which is the likely cause of any warning on its trajectory's energy.", "known_errors": ["Against 15 barriers of small molecules on Ru, Rh, Ir and NiAl, derived from measurements (three are those of functionals that match molecular beams, one of them RPBE), the mean absolute error was 0.41 eV (46% of the mean size) in rev-vdW-DF2, 0.50 (55%) in r²SCAN+rVV10, 0.35 (39%) in optB88-vdW and 0.16 (18%) in RPBE. On average rev-vdW-DF2 put the 7 from the gas 0.56 eV (77%) too low, the 5 splittings on the surface 0.29 eV (31%) too low and the 3 recombinations 0.28 eV (22%) too high. In rev-vdW-DF2, 29 differences between them of over 0.2 eV (0.87 on average) were 58% off, and 86% had the right sign. So rev-vdW-DF2 missed our pass mark (0.2 eV and 25%, with differences under 50% off and 85% right in sign). RPBE met it. Trends between faces are barely tested. No measured case had a halogen, a precursor or a large ligand, or was on Mo or a silicide.", "In all 26 whole reactions that were checked against tabulated enthalpies (of metal halides, carbonyls and RuO₄), all four methods put the way from the gaseous precursor to the film too far uphill, by a mean 1.6 to 1.9 eV a molecule (47% to 57% of the mean size). Their spread doesn't show this error, and how it's shared among the steps is unknown.", "A random 162 steps were searched again on PET-MAD alone, about three times as hard and from another seed. In rev-vdW-DF2 its top was over 0.1 eV lower (about 14% of a typical barrier) in 24, and that much higher in 11. Only 10 of the lower ones were converged saddles that lead to the products, and those were at most 0.5 eV lower.", "As a test of the program alone, VASP made r²SCAN+rVV10 single points on the same structures for 1099 steps of smaller fragments without spin. Its barriers differed from our DFT code's by a mean 0.004 eV (0.6% of their mean size), and by at most 0.03."], "outcome": "The top is a saddle that was converged on DFT's forces, with a negative curvature along its mode. DFT relaxations from its two sides gave the structures before and after it. Those could stop at 0.05 eV/Å, so either may be a shelf and no true minimum. It's the highest point of a path of several stages, not all of which DFT followed.", "top_above_the_reactants_eV": {"rev-vdW-DF2": 0.82, "r²SCAN+rVV10": 0.86, "optB88-vdW": 0.8, "RPBE": 0.59, "range": "0.27 eV, 35% of their mean size (0.06 eV without RPBE)"}, "reaction_energy_eV": {"rev-vdW-DF2": 0.22, "r²SCAN+rVV10": 0.39, "optB88-vdW": 0.29, "RPBE": 0.03, "range": "0.36 eV, 155% of their mean size (0.17 eV without RPBE)", "signs": "too near zero to tell"}, "rates": {"about": "By transition-state theory, at kT/h over the highest in free energy of the top and the two sides, with no tunnelling, diffusion or count of equivalent paths. Where two fragments meet, a constant is per site, and is to be multiplied by both coverages. The adsorbate's atoms vibrate harmonically on a rigid slab, with imaginary modes and those under 50 cm⁻¹ raised to that, which understates the entropy of what is loosely bound.", "°C": [200, 300, 400], "forward": {"rev-vdW-DF2_zero_point_change_to_the_top_eV": -0.08, "rev-vdW-DF2_prefactor_over_the_top_at_300_°C_per_s": "5.5e+13", "log10_rate_constant_per_s": {"rev-vdW-DF2": [5.8, 7.3, 8.3], "r²SCAN+rVV10": [5.3, 6.9, 7.9], "optB88-vdW": [6.0, 7.4, 8.4], "RPBE": [8.3, 9.3, 10.0], "range": [3.0, 2.4, 2.1], "range_without_RPBE": [0.7, 0.5, 0.5]}}, "backward": {"rev-vdW-DF2_zero_point_change_to_the_top_eV": 0.01, "rev-vdW-DF2_prefactor_over_the_top_at_300_°C_per_s": "4.7e+12", "log10_rate_constant_per_s": {"rev-vdW-DF2": [6.3, 7.4, 8.2], "r²SCAN+rVV10": [7.6, 8.5, 9.1], "optB88-vdW": [7.1, 8.1, 8.8], "RPBE": [6.7, 7.7, 8.5], "range": [1.3, 1.1, 0.9], "range_without_RPBE": [1.3, 1.1, 0.9]}}}, "in_rev-vdW-DF2": {"apart": {"Ti(N(CH3)2)2(Cp)*": "Ti to 2 Si and 2 Ti; N to 1 Ti (×2)", "Ti(N(CH3)2)2*": "Ti to 2 Si and 3 Ti; N to 1 Ti (×2)", "(Cp)*": "C to 1 Ti (×5)"}, "along_the_path": {"before": {"eV_against_the_top_on_the_structures_mesh": -0.02, "parting_Ti1–C20_Å": 2.53, "bonded": "Ti to 2 Si and 3 Ti; N to 1 Ti; C to 1 Ti (×5)"}, "top": {"eV_against_the_top_on_the_structures_mesh": 0.0, "parting_Ti1–C20_Å": 2.91, "bonded": "Ti to 2 Si and 2 Ti; N to 1 Ti; C to 1 Ti (×5)"}, "after": {"eV_against_the_top_on_the_structures_mesh": -0.09, "parting_Ti1–C20_Å": 3.87, "bonded": "Ti to 3 Si and 2 Ti; N to 1 Ti; C to 1 Ti (×5)"}}, "at_the_top": {"bonds_to_the_slab_Å": {"Ti1–Si(s)": [2.65, 2.68], "Ti1–Ti(s)": [2.78, 3.04], "N6–Ti(s)": [2.21], "C20–Ti(s)": [2.39], "C22–Ti(s)": [2.42], "C24–Ti(s)": [2.43], "C26–Ti(s)": [2.41], "C28–Ti(s)": [2.38]}, "own_bonds_Å": {"Ti1–N6": 2.09, "C2–N6": 1.48, "N6–C7": 1.48, "Ti1–N15": 1.91, "C11–N15": 1.46, "N15–C16": 1.45, "C20–C22": 1.43, "C22–C24": 1.41, "C24–C26": 1.42, "C20–C28": 1.42, "C26–C28": 1.42}, "bader_charge_e": -0.2, "bader_charges_e": {"Ti1": 1.44, "C2": 0.29, "N6": -1.18, "C7": 0.29, "C11": 0.31, "N15": -1.11, "C16": 0.35, "C20": -0.2, "C22": -0.13, "C24": -0.12, "C26": -0.14, "C28": -0.14}, "work_function_eV": {"clean": 4.58, "with_it": 3.76}, "d_band_centre_of_the_bonded_atoms_when_clean_eV": 1.03, "moment_of_the_cell_μB": 0.51, "largest_move_of_a_slab_atom_Å": 0.82, "wavenumbers_cm-1": "38 41 66 85 88 97 104 114 122 144 171 198 199 227 227 234 256 271 272 276 290 307 332 355 406 488 555 580 587 780 790 797 814 825 885 887 896 906 966 1002 1007 1017 1039 1049 1053 1059 1087 1094 1112 1116 1133 1188 1220 1228 1346 1354 1362 1377 1397 1400 1401 1412 1413 1415 1418 1425 1427 1431 1449 1454 2820 2841 2867 2874 2895 2907 2915 2922 2923 2940 2980 2989 2995 3118 3136 3148 3162", "structure_Å": "Ti1 0.00 0.00 1.58; C2 1.41 2.38 2.59; H3 1.55 3.48 2.66; H4 1.46 1.97 3.63; H5 2.24 1.98 2.00; N6 0.11 2.06 1.96; C7 -0.94 2.72 2.75; H8 -0.93 3.81 2.58; H9 -1.94 2.34 2.48; H10 -0.78 2.55 3.83; C11 -1.21 -0.59 3.95; H12 -0.77 0.43 3.97; H13 -0.81 -1.13 4.83; H14 -2.31 -0.47 4.08; N15 -0.88 -1.27 2.71; C16 -1.39 -2.63 2.67; H17 -1.26 -3.13 3.64; H18 -0.81 -3.23 1.93; H19 -2.46 -2.66 2.40; C20 2.59 -0.82 2.63; H21 1.67 -0.37 3.03; C22 2.82 -2.22 2.47; H23 2.07 -3.00 2.52; C24 4.21 -2.41 2.29; H25 4.70 -3.36 2.15; C26 4.84 -1.14 2.32; H27 5.91 -0.96 2.24; C28 3.85 -0.15 2.53; H29 4.02 0.91 2.67; Si(s) 1.20 0.35 -0.75; Ti(s) -1.27 -0.49 -0.85; Ti(s) -0.10 2.46 -0.21; Si(s) 0.89 -1.93 -0.05; Ti(s) 3.39 -1.11 0.40"}}, "notes": ["Whatever has over nine atoms other than H is in a wider cell than the rest. Each energy is taken against its own cell's clean slab."], "doubts": ["Some of these results are doubtful; see the notes after them."], "notes_on_the_results": {"doubts": ["On a rigid slab the saddle has no imaginary mode, so its lowest one is left out of the rates.", "The top moves an atom of the slab by 0.82 Å, so it doesn't simply lie on the face as that was cut."]}, "run_times": ["a search for a fragment's poses with the learned potential PET-MAD (157 atoms): 1,186 s on 16 vCPUs (AMD EPYC).", "a search for a step's saddles with the learned potential PET-MAD (157 atoms): 2,740 s on 16 vCPUs (Intel Xeon).", "rev-vdW-DF2 search for a saddle and its ends in our DFT code, with the learned potential PET-MAD choosing the steps, 2 runs (157 atoms): 1,631 to 2,588 s each on 16 vCPUs (AMD EPYC).", "rev-vdW-DF2 relaxation of a slab in our DFT code (128 atoms): 98 s on 16 vCPUs (AMD EPYC).", "rev-vdW-DF2 single point on a slab in our DFT code, with a search for lower electronic states, 3 runs (128 to 157 atoms): 168 to 724 s each on 16 vCPUs (AMD EPYC, Intel Xeon).", "r²SCAN+rVV10 single point on a slab in our DFT code, with a search for lower electronic states, 2 runs (128 to 157 atoms): 363 to 875 s each on 16 vCPUs (AMD EPYC, Intel Xeon).", "optB88-vdW single point on a slab in our DFT code, with a search for lower electronic states, 2 runs (128 to 157 atoms): 154 to 383 s each on 16 vCPUs (AMD EPYC, Intel Xeon).", "RPBE single point on a slab in our DFT code, with a search for lower electronic states, 2 runs (128 to 157 atoms): 49 to 320 s each on 16 vCPUs (AMD EPYC).", "searches for saddles and their ends with a learned potential, and not DFT (157 atoms): 32 s on one shared H100.", "rev-vdW-DF2 force constants of an adsorbate by finite differences in our DFT code, 5 runs (157 atoms): 1,163 to 3,479 s each on 16 vCPUs (AMD EPYC, Intel Xeon)."]}